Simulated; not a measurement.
{"formula": "RbGeI3", "space_group": "P2_12_12_1", "property": "large polarons", "method": {"name": "r²SCAN+rVV10, by Fröhlich's model and Feynman's solution of it, from the band masses, the Born charges and the vibrations at Γ, with the response to a field in r²SCAN", "program": "dft", "known_error": "In our tests on six simple semiconductors and halides, the electrons' coupling lay within 20% of the value that follows from measurements in five (listed by Devreese, arXiv:cond-mat/0004497) and was half of it in CuCl (whose measured phonon we took from memory), and holes, edges of d or f bands and compounds of Pb, Bi or Po weren't tested."}, "notes": ["Spin–orbit coupling is left out. Where an edge is made of the levels of I, other than s levels, it can change that carrier's mass severalfold, and the other values change with the mass.", "Masses are in electron masses, at the polar phonons' energy from each band edge, and α is the Fröhlich coupling. The model leaves out short-range forces, which can trap a carrier whatever its α.", "Here k is in the reciprocal vectors of the cell that is given.", "The remaining notes are on the crystal's structure and ground state.", "The gap of a halide in r²SCAN+rVV10 is typically 25 to 35% too narrow, by our tests.", "With spin–orbit coupling a gap in r²SCAN+rVV10 is usually too narrow, so it needn't be nearer the real one than the gap without."], "caution": "Some of these results are doubtful; see the notes after them.", "structure": {"cell": {"a": 4.482, "b": 10.151, "c": 16.785}, "sites": [["Rb", "4a", 0.0046, 0.1717, 0.3295], ["Ge", "4a", 0.0304, 0.4088, 0.9383], ["I", "4a", 0.0081, 0.7751, 0.3874], ["I", "4a", 0.0068, 0.5412, 0.7899], ["I", "4a", 0.0119, 0.417, 0.5014]], "relaxed_in": "r²SCAN+rVV10", "starting_structure": "a calculated one from the Materials Project"}, "values": {"electron_frohlich_coupling": 3.8, "electron_polaron_binding_meV": 58, "electron_polaron_mass_m_e": null, "hole_frohlich_coupling": 3.68, "hole_polaron_binding_meV": 57, "hole_polaron_mass_m_e": 1.7, "mean_longitudinal_polar_phonon_meV": 15}, "ground_state": {"method": "r²SCAN+rVV10", "program": "dft", "energy_above_hull_meV_per_atom": 0, "magnetic_order": "none"}, "notes_on_the_results": {"notes": ["ε∞ is 5.20 and ε₀ is 24.1, and 1/ε∞ − 1/ε₀, as a mean over directions, is 0.140. The longitudinal polar modes that screen most lie between 8 and 21 meV.", "Electrons, at the zone-boundary point k = (0, 0.5, 0): the conductivity mass is 0.50, and α uses ⟨√m⟩² = 0.82, over 2 bands. Summed over the polar modes, α is 3.80, and with a mean phonon of 15 meV the length √(ħ/2mω) is 17.9 Å. The polaron is bound by 58.3 meV, and its mass is 3.4. With the band's anisotropy, the coupling is taken to add to the polaron's mass as α = 5.98 would in a round band. The bands' mixing, which is left out, would make the polaron heavier. By direction and band, the masses run from about 0.20 to 11 or more, so one mass stands for them only roughly. The polaron's mass counts as no value, since at so strong a coupling it rises steeply with any error in α, and the carrier may trap itself.", "Holes, at a point near k = (0.17, 0, 0): the conductivity mass is 0.72, and α uses ⟨√m⟩² = 0.73. Summed over the polar modes, α is 3.68, and with a mean phonon of 15 meV the length √(ħ/2mω) is 18.8 Å. The polaron is bound by 57.3 meV, and its mass is 1.7. Another valley at a point near k = (0, 0.31, 0), 0.09 eV further from the gap, is left out.", "The remaining notes are on the crystal's structure and ground state.", "The ground state's band edges weren't searched for again with spin–orbit coupling, so its gap with that may be too wide."]}, "run_times": {"this_property": ["r²SCAN+rVV10 finite-difference Γ-point phonons with their ground state (20 atoms, 20 k-points): 6.3 min on 16 vCPUs (Intel Xeon).", "r²SCAN DFPT permittivity and Born charges with their ground state (20 atoms, 20 k-points, further k-points of its own for the field's response): 98 s on 16 vCPUs (Intel Xeon).", "r²SCAN+rVV10 single point with band energies, 4 runs (20 atoms, 16 k-points): from 17 s (bands at 7 k-points) to 98 s (bands at 99 k-points) on 16 vCPUs (Intel Xeon), summing to 3.4 min.", "r²SCAN+rVV10 single point with band energies, 2 runs (20 atoms, 16 k-points, bands at 1 k-point): 36 to 39 s each on 4 vCPUs (Intel Xeon).", "Together these used 3.1 vCPU-hours."]}}